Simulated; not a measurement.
{"formula": "C10H12F2O2S", "space_group": "P2_1", "property": "electric field gradients and quadrupole couplings", "method": {"name": "r²SCAN+rVV10", "program": "dft", "known_error": "In our tests on 74 crystals, 83 quadrupole couplings of various elements lay typically 10% from the measured ones, and within 25% four times in five, though small ones can be far off."}, "notes": ["The gradients are for atoms at rest. Vzz is the tensor's principal value of largest size. A coupling is the size of eQVzz/h, for the isotope's tabulated quadrupole moment Q (Stone, IAEA, INDC(NDS)-0833, 2021). A site's number counts its element's sites in the structure's order.", "Our tests had no ²H. Where water or a CH₃, NH₃ or NH₄ group turns, a measured coupling is an average, and can be far smaller.", "The remaining notes are on the crystal's structure and ground state.", "In a crystal of molecules, the gap in r²SCAN+rVV10 was typically 35 to 45% narrower than by G₀W₀ in our tests."], "caution": "Some of these results are doubtful; see the notes after them.", "values": {"sites": {"C1": {"Vzz_1e21_V_per_m2": 2.98, "asymmetry": 0.11}, "C2": {"Vzz_1e21_V_per_m2": -2.24, "asymmetry": 0.22}, "C3": {"Vzz_1e21_V_per_m2": 2.03, "asymmetry": 0.39}, "C4": {"Vzz_1e21_V_per_m2": 3.26, "asymmetry": 0.17}, "C5": {"Vzz_1e21_V_per_m2": 2.68, "asymmetry": 0.08}, "C6": {"Vzz_1e21_V_per_m2": 2.92, "asymmetry": 0.41}, "C7": {"Vzz_1e21_V_per_m2": -5.8, "asymmetry": 0.7}, "C8": {"Vzz_1e21_V_per_m2": 2.74, "asymmetry": 0.13}, "C9": {"Vzz_1e21_V_per_m2": 3.34, "asymmetry": 0.21}, "C10": {"Vzz_1e21_V_per_m2": 0.79, "asymmetry": 0.11}, "H1": {"Vzz_1e21_V_per_m2": 2.74, "asymmetry": 0.04, "isotope": "2H", "quadrupole_coupling_size_MHz": 0.189, "highest_NQR_line_MHz": 0.144}, "H2": {"Vzz_1e21_V_per_m2": 2.46, "asymmetry": 0.03, "isotope": "2H", "quadrupole_coupling_size_MHz": 0.17, "highest_NQR_line_MHz": 0.129}, "H3": {"Vzz_1e21_V_per_m2": 2.91, "asymmetry": 0.05, "isotope": "2H", "quadrupole_coupling_size_MHz": 0.201, "highest_NQR_line_MHz": 0.153}, "H4": {"Vzz_1e21_V_per_m2": 2.85, "asymmetry": 0.07, "isotope": "2H", "quadrupole_coupling_size_MHz": 0.197, "highest_NQR_line_MHz": 0.151}, "H5": {"Vzz_1e21_V_per_m2": 2.74, "asymmetry": 0.03, "isotope": "2H", "quadrupole_coupling_size_MHz": 0.189, "highest_NQR_line_MHz": 0.144}, "H6": {"Vzz_1e21_V_per_m2": 2.82, "asymmetry": 0.06, "isotope": "2H", "quadrupole_coupling_size_MHz": 0.195, "highest_NQR_line_MHz": 0.149}, "H7": {"Vzz_1e21_V_per_m2": 2.77, "asymmetry": 0.03, "isotope": "2H", "quadrupole_coupling_size_MHz": 0.192, "highest_NQR_line_MHz": 0.145}, "H8": {"Vzz_1e21_V_per_m2": 2.78, "asymmetry": 0.05, "isotope": "2H", "quadrupole_coupling_size_MHz": 0.192, "highest_NQR_line_MHz": 0.146}, "H9": {"Vzz_1e21_V_per_m2": 2.58, "asymmetry": 0.03, "isotope": "2H", "quadrupole_coupling_size_MHz": 0.178, "highest_NQR_line_MHz": 0.135}, "H10": {"Vzz_1e21_V_per_m2": 2.84, "asymmetry": 0.06, "isotope": "2H", "quadrupole_coupling_size_MHz": 0.196, "highest_NQR_line_MHz": 0.15}, "H11": {"Vzz_1e21_V_per_m2": 2.75, "asymmetry": 0.03, "isotope": "2H", "quadrupole_coupling_size_MHz": 0.19, "highest_NQR_line_MHz": 0.144}, "H12": {"Vzz_1e21_V_per_m2": 3.48, "asymmetry": 0.16, "isotope": "2H", "quadrupole_coupling_size_MHz": 0.241, "highest_NQR_line_MHz": 0.19}, "O1": {"Vzz_1e21_V_per_m2": 16.9, "asymmetry": 0.18, "Vzz_axis": "towards a neighbouring S", "isotope": "17O", "quadrupole_coupling_size_MHz": 10.5, "highest_NQR_line_MHz": 3.12}, "O2": {"Vzz_1e21_V_per_m2": 16.4, "asymmetry": 0.99, "isotope": "17O", "quadrupole_coupling_size_MHz": 10.1, "highest_NQR_line_MHz": 2.69}, "S": {"Vzz_1e21_V_per_m2": -19.6, "asymmetry": 0.33, "isotope": "33S", "quadrupole_coupling_size_MHz": 33.0, "highest_NQR_line_MHz": 16.8}, "F1": {"Vzz_1e21_V_per_m2": 27.0, "asymmetry": 0.09}, "F2": {"Vzz_1e21_V_per_m2": 26.9, "asymmetry": 0.12}}}, "structure": {"cell": {"a": 4.636, "b": 10.022, "c": 10.743, "beta": 94.39}, "sites": [["C", "2a", 0.0026, 0, 0.0446], ["C", "2a", 0.0001, 0.9324, 0.1574], ["C", "2a", 0.0154, 0.0707, 0.3755], ["C", "2a", 0.1818, 0.3244, 0.8294], ["C", "2a", 0.1788, 0.4573, 0.0567], ["C", "2a", 0.1671, 0.119, 0.4975], ["C", "2a", 0.2392, 0.007, 0.5906], ["C", "2a", 0.3627, 0.2832, 0.9308], ["C", "2a", 0.3601, 0.3469, 0.0465], ["C", "2a", 0.4569, 0.7948, 0.8432], ["H", "2a", 0.0562, 0.6565, 0.6815], ["H", "2a", 0.0167, 0.1864, 0.541], ["H", "2a", 0.1781, 0.2718, 0.7415], ["H", "2a", 0.148, 0.0833, 0.0344], ["H", "2a", 0.1705, 0.5079, 0.6089], ["H", "2a", 0.1728, 0.5076, 0.146], ["H", "2a", 0.255, 0.851, 0.8295], ["H", "2a", 0.4008, 0.6904, 0.8571], ["H", "2a", 0.4005, 0.936, 0.5631], ["H", "2a", 0.5051, 0.1986, 0.9205], ["H", "2a", 0.4331, 0.3027, 0.2428], ["H", "2a", 0.5068, 0.7398, 0.4573], ["O", "2a", 0.3037, 0.8463, 0.3583], ["O", "2a", 0.4245, 0.1846, 0.4714], ["S", "2a", 0.2553, 0.9736, 0.2847], ["F", "2a", -0.0075, 0.9387, 0.6144], ["F", "2a", 0.3421, 0.0638, 0.7018]], "relaxed_in": "r²SCAN+rVV10", "starting_structure": "a measured one from the Crystallography Open Database"}, "ground_state": {"method": "r²SCAN+rVV10", "program": "dft", "energy_above_hull_meV_per_atom": 221, "magnetic_order": "none"}, "notes_on_the_results": {"notes": ["By Löwdin's projections, O1's p orbital along the axis of Vzz holds 1.36 electrons, and the two across it 1.82 each on average; O2's p orbital along the axis of Vzz holds 1.32 electrons, and the two across it 1.80 each on average. These counts move charge from anions to cations, so they compare only between sites with like neighbours, and to about 0.03 electron. In our tests such counts followed large changes of a gradient, but not always those of about 10%.", "Where the asymmetry is near 1, Vzz's sign and axis say little.", "The remaining notes are on the crystal's structure and ground state.", "Its volume ends 7% smaller than in the measured structure from which it began. The calculation leaves out thermal and zero-point expansion."]}, "run_times": {"this_property": ["r²SCAN+rVV10 single point with electric field gradients (54 atoms, 84 k-points): 20 s on 16 vCPUs (AMD EPYC).", "r²SCAN+rVV10 single point (54 atoms, 84 k-points): 34 s on 16 vCPUs (AMD EPYC).", "Together these used 14 vCPU-minutes."]}}